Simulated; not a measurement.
{"formula": "NdScO3", "space_group": "Pnma", "property": "relaxed structure and ground state", "method": {"name": "r²SCAN+D3", "program": "our DFT code", "in_general": "The crystal is relaxed with density functional theory in our DFT code, a plane-wave PAW code, using r²SCAN+D3, with spin. That is r²SCAN, a meta-GGA functional, with the D3(BJ) correction for dispersion forces. DFT starts from a learned potential's guess (PET-MAD or PET-OMat) where that lies near the starting structure, and from the starting structure too where the guess goes far. A few collinear magnetic orders are tried wherever a moment survives, and the relaxation keeps the starting symmetry unless such an order lowers it. All this is at 0 K, for perfectly ordered crystals, without zero-point energy, spin–orbit coupling or a Hubbard U. D3 adds an attraction between pairs of atoms, whose strength goes by their elements and their numbers of neighbours. It is used with Becke–Johnson damping and without its three-body term. D4 has one, but its pair terms differ too, since they depend on charges and have other fitted numbers. In the binding between layers, chains or molecules, that difference outweighed the triples in about half of 38 crystals that we compared. For some elements the pairs' strength can change abruptly with the number of neighbours, which put steps of up to 75 meV per atom in the energies of their measured crystals as we scaled the cells. Such steps turned up with Cr, Mn, Fe, Co, Ni, Ge, Mo, Tc, Ru, Pd, In, Sn, W, Re, Tl and Pb, though seldom with some of them.", "caveats": ["Holding 4f in the core leaves false steps in formation energy. Beyond La's own error against measurement, our sesquioxides in plain r²SCAN are bound too weakly by 0.4 eV for each Pr, 0.25 for Nd and 0.1 for Sm, and too strongly by up to 0.1 for Tb to Er and 0.2 for Tm.", "The steps are smaller in alloys. The energy above competing phases mostly cancels these steps. A frozen 4f shell overstates the lanthanides' contraction. In our r²SCAN tests against measured cells, insulators' volumes were typically 2% too large with Pr or Nd and 1 to 2% too small with Dy to Tm, against 0.5% too large with Y, La or Lu.", "Our PAW files hold the 4f electrons of Nd in the core, as those of a trivalent ion, so its 4f moments and levels are left out unless a method treats that shell by name."]}, "notes": ["Nd is calculated as trivalent, with its 4f electrons held in the core, so their moment and levels are left out. Its PAW file is pslibrary's, regenerated by Quantum ESPRESSO 7.5's atomic code with an added f projector that was set by agreement with VASP.", "Holding 4f in the core leaves false steps in formation energy. Beyond La's own error against measurement, our sesquioxides in plain r²SCAN are bound too weakly by 0.4 eV for each Pr, 0.25 for Nd and 0.1 for Sm, and too strongly by up to 0.1 for Tb to Er and 0.2 for Tm. Gd's and Lu's, with 4f in the valence, are 0.15 and 0.2 too weak on that scale. The steps are smaller in alloys. The energy above competing phases mostly cancels these steps. A frozen 4f shell overstates the lanthanides' contraction. In our r²SCAN tests against measured cells, insulators' volumes were typically 2% too large with Pr or Nd and 1 to 2% too small with Dy to Tm, against 0.5% too large with Y, La or Lu."], "values": {"volume_Å3_per_atom": 12.86, "density_g_per_cm3": 6.13, "formation_energy_eV_per_atom": -3.84, "band_gap_eV": 4.94, "least_direct_gap_eV": 4.94, "magnetic_order_without_4f_moments": "none"}, "structure": {"cell": {"a": 5.784, "b": 7.992, "c": 5.564}, "sites": [["Nd", "4c", 0.0564, 0.25, 0.4846], ["Sc", "4a", 0, 0, 0], ["O", "4c", 0.4608, 0.25, 0.6078], ["O", "8d", 0.2001, 0.5569, 0.6988]], "relaxed_in": "r²SCAN+D3", "starting_structure": "a measured one from the Crystallography Open Database", "before_relaxation": {"space_group": "Pnma", "cell": {"a": 5.777, "b": 8.007, "c": 5.581}, "sites": [["Nd", "4c", 0.0526, 0.25, 0.4872], ["Sc", "4a", 0, 0, 0], ["O", "4c", 0.4573, 0.25, 0.6056], ["O", "8d", 0.1961, 0.5573, 0.6983]]}}, "measured": ["Measured at an unlisted temperature: a = 5.777 Å, b = 8.007 Å and c = 5.581 Å (Liferovich and Mitchell, Journal of Solid State Chemistry 177, 2188, 2004; COD 1532827). The relaxed volume is 0.4% smaller. In the measured cell, the relaxed fractional coordinates put every atom within 0.03 Å of its measured place."], "notes_on_the_results": {"notes": ["Relaxed NdScO₃: space group Pnma, 20 atoms in the primitive cell, 12.86 Å³ per atom, 6.13 g/cm³", "Neighbours: Nd has 8 O at 2.33 to 2.85 Å [1 more O at 3.34 Å]. Sc has 6 O (2 at 2.09, 2 at 2.10 and 2 at 2.11 Å) [ScO₆ octahedron]. O1 has 2 Sc at 2.10 Å (144° apart) and 2 Nd at 2.33 and 2.44 Å. O2 has 2 Sc at 2.09 and 2.11 Å (146° apart) and 3 Nd (1 at 2.37, 1 at 2.63 and 1 at 2.85 Å). The shortest Nd–Sc distance is 3.25 Å, Nd–Nd 3.90 Å and Sc–Sc 4.00 Å.", "Formation energy: −3.840 eV per atom, from double hcp Nd (space group P6_3/mmc), hcp Sc (space group P6_3/mmc, ferromagnetic in r²SCAN+D3, unlike the real metal; the moments lower it by about 40 meV per atom) and O₂ molecules.", "Magnetism: no moments survive from a start with parallel spins. Nd's 4f moment is left out, since its 4f electrons are held in the core.", "Band gap (r²SCAN+D3): 4.94 eV, direct, at Γ."]}, "run_times": {"this_calculation": ["The learned potential PET-OMat, first guess at the structure, which DFT may not use (20 atoms): 8 s on 4 vCPUs (AMD EPYC).", "Our DFT code, r²SCAN+D3 single point, 2 runs (20 atoms): 21 s (150 k-points) and 46 s (36 k-points, spin-polarised) on 4 vCPUs.", "Our DFT code, r²SCAN+D3 relaxation (20 atoms, 36 k-points, 7 steps): 68 s on 4 vCPUs (Intel Xeon).", "Our DFT code, r²SCAN+D3 single point with band energies (20 atoms, 36 k-points, bands at 72 k-points): 6 s on 16 vCPUs (AMD EPYC).", "Our DFT code, r²SCAN+D3 single point with band energies (20 atoms, 36 k-points, bands at 4 k-points): 9 s on 4 vCPUs (AMD EPYC).", "s-dftd3, D3 dispersion energies at several volumes (20 atoms): 1 s on 4 vCPUs (AMD EPYC).", "Together these used 12 vCPU-minutes."]}}